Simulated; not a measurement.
{"formula": "CuScSnS3", "space_group": "P2_1/m", "property": "band gap under pressure", "method": {"name": "r²SCAN, from cells of slightly less and more volume with the shape and atoms relaxed, at 0 K", "program": "dft", "known_error": "In our tests of r²SCAN on nine mostly stiff crystals without moments, the gap's dE/d ln V was on average 1.0 eV from the measured one and its dE/dP 7 meV per GPa, though a soft crystal's error per GPa can be many times that."}, "notes": ["The slopes leave out spin–orbit coupling, which can change them.", "The remaining notes are on the crystal's structure and ground state.", "r²SCAN puts Cu's and Ag's filled d levels too high, so such a compound's gap is typically 0.6 to 1.1 eV too narrow, and can close."], "caution": "Some of these results are doubtful; see the notes after them.", "values": {"gap_slope_with_pressure_meV_per_GPa": null, "gap_slope_with_log_volume_eV": null, "least_direct_gap_slope_with_log_volume_eV": 0.43, "hydrostatic_bulk_modulus_GPa": 48.9}, "structure": {"cell": {"a": 3.849, "b": 9.764, "c": 6.662, "beta": 105.82}, "sites": [["Cu", "2e", 0.4496, 0.25, 0.9434], ["Sc", "2a", 0, 0, 0], ["Sn", "2e", 0.5986, 0.25, 0.5056], ["S", "2e", 0.0596, 0.25, 0.1491], ["S", "4f", 0.3795, 0.0578, 0.7375]], "relaxed_in": "r²SCAN", "starting_structure": "a calculated one from the Alexandria database"}, "ground_state": {"method": "r²SCAN", "program": "dft", "energy_above_hull_meV_per_atom": 39, "band_gap_eV": 1.04, "band_gap_with_spin_orbit_eV": 1.02, "magnetic_order": "none"}, "notes_on_the_results": {"notes": ["With 2% less and more volume (steps of 0.02 in ln V), and the shape and atoms relaxed, the pressure changes by +1.02 and −0.93 GPa, which is a bulk modulus of 48.9 GPa. Each 1% of volume changes a by 0.33%, b by 0.30% and c by 0.34%, and the angles too.", "The r²SCAN gap changes by −29 meV when squeezed and by +19 meV when stretched. Those make no single slope. The squeezed side alone gives a dE/d ln V of 1.43 eV and the stretched side 0.93, and neither counts as a result.", "The least direct gap changes by −12 meV when squeezed and by +5 meV when stretched, so its dE/d ln V is 0.43 eV and its dE/dP is −8.8 meV per GPa. The two sides differ, so that slope is rough.", "A slope of under 1 eV in the volume is within the method's error, so even its sign is unsure."]}, "run_times": {"this_property": ["r²SCAN relaxation in a fixed cell, 7 runs (12 atoms, 160 k-points): from 8 s (3 steps) to 33 s (4 steps) on 16 vCPUs, summing to 2.2 min.", "r²SCAN single point with band energies (12 atoms, 48 k-points, bands at 92 k-points): 5 s on 16 vCPUs (AMD EPYC).", "r²SCAN single point with band energies, 2 runs (12 atoms, 40 k-points, bands at 57 k-points): 27 to 34 s each on 4 vCPUs (Intel Xeon).", "Together these used 41 vCPU-minutes."]}}